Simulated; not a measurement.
{"formula": "Tm2Mo2C3", "space_group": "C2/m", "property": "surface energy and work function", "of": {"face": "(1 0 0)", "terminations": ["C, with Tm at 1.22 Å beneath it as cut", "Tm, with Mo at 0.36 Å beneath it as cut"]}, "method": {"name": "r²SCAN on a slab", "program": "our DFT code", "known_error": "In our r²SCAN tests, work functions were 0.2 eV too low on average and up to 0.7 (37 faces of 16 crystals), and five elements' mean surface energies within 21% of measurement; compounds' are untested."}, "notes": ["The surface stress is rough: in our test on one face of a metal, it went from 0.8 to 1.9 N/m with the mesh and the thickness.", "The cut breaks 21.3 Tm–Mo (3.27 Å), 10.6 Tm–C (2.49 Å), 5.3 Mo–C (2.02 Å) and 5.3 Tm–Tm (3.69 Å) bonds per nm², for the two new faces together.", "The slab's two sides differ, so its energy and stress are their means, and any pair of numbers is in the order of the terminations.", "The slab is bare and stoichiometric. A learned potential (PET-OMat) chose its cut and starting positions, from which r²SCAN relaxed it, with its middle held. A reconstruction may have been missed, and no other thickness was tried.", "The remaining notes are on the crystal's structure and ground state.", "Tm is calculated as trivalent, with its 4f electrons held in the core, so their moment and levels are left out. Its PAW file is pslibrary's, regenerated with an added f projector that was set by agreement with VASP."], "caution": "The crystal's structure or ground state is in some doubt; see the notes after the results.", "structure": {"cell": {"a": 11.228, "b": 3.349, "c": 5.617, "beta": 108.56}, "sites": [["Tm", "4i", 0.385, 0, 0.6814], ["Mo", "4i", 0.1488, 0, 0.8706], ["C", "2a", 0, 0, 0], ["C", "4i", 0.2708, 0, 0.2456]], "relaxed_in": "r²SCAN", "starting_structure": "a calculated one from the Materials Project", "slab": {"atoms": 21, "thickness_A": 16.0, "surface_cell": {"a": 3.35, "b": 5.62, "gamma": 90.0}}}, "values": {"mean_surface_energy_J_per_m2": 2.57, "work_function_eV": [4.89, 4.1], "mean_tensile_surface_stress_averaged_over_directions_N_per_m": 0.0, "outer_atoms_move_out_from_slab_middle_A": [{"C": -0.26}, {"Tm": -0.07}]}, "ground_state": {"method": "r²SCAN", "program": "our DFT code", "energy_above_hull_meV_per_atom": 38, "magnetic_order_without_4f_moments": "none"}, "notes_on_the_results": {"notes": ["Another cut of this face gives 2.59 J/m².", "The remaining notes are on the crystal's structure and ground state.", "The crystal lies 38 meV per atom above another structure of this formula, one from the Materials Project in space group C2/m too but with its atoms arranged differently."]}, "run_times": {"this_property": ["The learned potential PET-OMat, first guess at the structure, which DFT may not use (7 atoms): 10 s on 4 vCPUs (AMD EPYC).", "The learned potential PET-OMat, screening and relaxations of candidate slabs, 3 runs (at most 112 atoms): from 47 s (1 face) to 4.0 min (15 faces) on 16 vCPUs (AMD EPYC), summing to 5.5 min.", "Our DFT code, r²SCAN relaxation in a fixed cell, 4 runs (cell with vacuum): from 30 s (21 atoms, 121 k-points, 6 steps) to 77 s (42 atoms, 36 k-points, 6 steps) on 16 vCPUs, summing to 3.7 min.", "Our DFT code, r²SCAN single point, 8 runs: from 21 s (7 atoms, 2,210 k-points) to 82 s (42 atoms, 72 k-points, cell with vacuum) on 16 vCPUs, summing to 5.4 min.", "Together these used 3.9 vCPU-hours.", "These runs were for 4 cuts of its faces together."]}}